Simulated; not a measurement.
{"formula": "InP2S6", "space_group": "R3", "property": "orbital make-up of the electronic states", "method": {"name": "r²SCAN+rVV10, with Löwdin's projections of the states", "program": "our DFT code", "known_error": "In our tests on 61 crystals, our DFT code and VASP agreed within 0.05 eV on a centre and 1 point on a share nine times in ten, but another choice of orbitals often changes a share by 10 to 60% of itself, and typically moves a centre by 0.1 eV, or by 0.3 for an early metal's d and 0.7 for a metal's p."}, "notes": ["Our DFT code projects the states on free atoms' orbitals, made orthogonal by Löwdin's method, and our own script averages over energy, so counts and shares are approximate.", "A shell's centre is the mean energy of the middle 80% of its filled states, over all its element's atoms, and its marks are the means around their 10% and 90% points. Its count includes its share of the bonds, so a formally empty shell has one too.", "Energies are from the Fermi level, and states are counted down to −17 eV. A shell may have gaps between its marks, so its centre is a mean and needn't be a level. Weight in a distant band can pull a mark far out, and the centre too.", "Densities of states are of both spins, and are converged to about 5%, except beside narrow peaks and in dips. Those at the Fermi level are averaged over about 0.1 eV, so beside a steep edge they take in its tail.", "The rest of the states lies in shells that aren't named, such as most elements' outer s, or in no orbital, as between the atoms.", "These states are calculated without spin–orbit coupling, which would split In 5p."], "caution": "The crystal's structure or ground state is in some doubt; see the notes after the results.", "structure": {"cell": {"a": 6.021, "c": 19.499}, "sites": [["In", "3a", 0, 0, 0], ["P", "3a", 0, 0, 0.2743], ["P", "3a", 0, 0, 0.391], ["S", "9b", 0.0094, 0.3453, 0.0851], ["S", "9b", 0.0111, 0.6677, 0.9136]], "relaxed_in": "r²SCAN+rVV10", "starting_structure": "a calculated one from the Alexandria database"}, "values": {"filled_shells": {"In 5s": {"electrons_per_atom": 0.9, "centre_eV": -6.04, "lower_mark_eV": -12.2, "upper_mark_eV": -2.9}, "In 5p": {"electrons_per_atom": 1.6, "centre_eV": null, "lower_mark_eV": null, "upper_mark_eV": -1.5}, "P 3p": {"electrons_per_atom": 2.9, "centre_eV": null, "lower_mark_eV": null, "upper_mark_eV": -2.4}, "S 3p": {"electrons_per_atom": 4.4, "centre_eV": -2.28, "lower_mark_eV": -6.0, "upper_mark_eV": -0.4}}, "states_at_the_fermi_level_per_eV_per_atom": 0.57, "mean_states_per_eV_per_atom_in_ranges_from_the_fermi_level": {"−1.5 to 0 eV": 0.85, "−0.3 to 0 eV": 0.72, "0 to 0.3 eV": 0.36, "0 to 1.5 eV": 0.075}, "shares_at_the_fermi_level_percent": {"S 3p": 94, "P 3p": 2, "the rest": 4}, "states_at_the_fermi_level_per_eV_per_atom_of_its_element": {"In 5s": 0.004, "In 5p": 0.02, "P 3p": 0.055, "S 3p": 0.8}}, "ground_state": {"method": "r²SCAN+rVV10", "program": "our DFT code", "energy_above_hull_meV_per_atom": 91, "magnetic_order": "ferromagnetic", "kind_of_order_is_decided_in_this_method": false}, "notes_on_the_results": {"notes": ["Part of In 5p lies far down, among the s bands, which pull its lower mark down to −14.2 eV, and can pull its centre too, which comes out at −6.05 eV, so neither is given as a value.", "Part of P 3p lies far down, among the s bands, which pull its lower mark down to −13.1 eV, and can pull its centre too, which comes out at −6.95 eV, so neither is given as a value.", "Within 1.5 eV of the Fermi level the density of states, per eV and atom and averaged over about 0.1 eV, is highest (1.10) at −0.60 eV. It stays above half of that from −2.48 to +0.03 eV, which reaches beyond those 1.5 eV. Within 1.5 eV of the Fermi level it is lowest (0.000) at +1.45 eV.", "The remaining notes are on the crystal's structure and ground state.", "The magnetic order is undecided, since the lowest states are too close to rank with confidence. DFT often gives a metal weak moments that the real one lacks, so this one's may not be real."]}, "run_times": {"this_property": ["Our DFT code, r²SCAN+rVV10 single point with density of states, 2 runs (9 atoms, 13×13×13 k-mesh for the density of states, spin-polarised): 78 s (7×7×7 k-mesh) and 2.5 min (11×11×11 k-mesh) on 16 vCPUs (AMD EPYC)."]}}